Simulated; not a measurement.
{"formula": "Gd2Si2O7", "space_group": "Pnma", "property": "a calculation that gave no result", "of": {"calculation": "magnetocrystalline anisotropy", "settings": {"functional": "r2SCAN", "self-consistent": true}}, "method": {"name": "magnetocrystalline anisotropy, for the crystal as relaxed in r²SCAN", "program": "dft"}, "notes": ["The remaining notes are on the crystal's structure and ground state.", "The gap in r²SCAN is typically 20 to 30% too narrow, by our tests.", "r²SCAN can choose the wrong magnetic order, or give one to a crystal that really has none."], "caution": "The crystal's structure or ground state is in some doubt; see the notes after the results.", "structure": {"cell": {"a": 13.864, "b": 8.291, "c": 5.066}, "sites": [["Gd", "8d", 0.1255, 0.0082, 0.1617], ["Si", "4c", 0.18, 0.25, 0.6233], ["Si", "4c", 0.461, 0.25, 0.1236], ["O", "4c", 0.0796, 0.25, 0.442], ["O", "4c", 0.1546, 0.25, 0.9328], ["O", "4c", 0.4011, 0.25, 0.8503], ["O", "8d", 0.0471, 0.584, 0.7891], ["O", "8d", 0.2317, 0.0883, 0.5162]], "relaxed_in": "r²SCAN", "starting_structure": "a measured one from the Crystallography Open Database"}, "ground_state": {"method": "r²SCAN", "program": "dft", "energy_above_hull_meV_per_atom": 0, "magnetic_order": "antiferromagnetic", "kind_of_order_is_decided_in_this_method": false}, "notes_on_the_results": {"notes": ["The anisotropy is not settled, since the spins' response to spin–orbit coupling comes out unstable. An unstable response may be the method's fault, or the calculated collinear order may be no minimum.", "The remaining notes are on the crystal's structure and ground state.", "The crystal's relaxation began in space group Pna2_1 with 44 atoms in the primitive cell, and ended within 0.03 Å of the higher symmetry of space group Pnma.", "The magnetic order is undecided, since the lowest states are too close to rank with confidence."]}, "run_times": {"this_calculation": ["r²SCAN single point with force-theorem magnetic anisotropy, stopped by an error, 3 runs (44 atoms, 30 k-points, spin-polarised): 2.4 to 7.9 min each on 16 vCPUs (AMD EPYC), summing to 15 min."]}}